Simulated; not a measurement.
{"step": "AlFI3* → AlI3* + F*", "face": "D0₂₃-ZrAl₃(110)", "about": "Part of a network of reactions for the thermal atomic layer deposition of ZrAl3 on itself. The slab was cut from the crystal at rev-vdW-DF2's lattice (a = 4.007, c = 17.296 Å), and is 8.6 Å thick, with its lowest 57% of atoms held and Al outermost. In rev-vdW-DF2 it had the lowest surface energy of 26 endings of 5 low-index faces that aren't polar, each in its smallest cell, at chemical potentials midway between those of the film's equilibria with its two neighbouring solids. In rev-vdW-DF2's tests of this slab with Cl, CO and an adatom, a finer k-mesh than the energies' moved an energy of adsorption by up to 0.03 eV (1.9%), a wider cell (where the site was the same) by 0.01 eV (0.7%), and more held layers by 0.05 eV (3.6%), where the percentages are of those energies' mean size. The film is taken to be this form of the crystal, though it may grow in another, or be amorphous.", "method": "Plane-wave PAW DFT in our DFT code. rev-vdW-DF2 made the structures and vibrations, from starts that learned potentials proposed, and r²SCAN+rVV10, optB88-vdW and RPBE are single points on those structures. optB88-vdW is close kin to rev-vdW-DF2, so their agreement shows little, and RPBE has no dispersion, so it binds large fragments too weakly. A star marks what is adsorbed. Each fragment is alone in its cell on a clean face, where a film that grows is crowded and rough. Energies are electronic, with no zero-point energy unless they say so. The slab is Al66Zr18, with its lowest 48 atoms held, in a cell of 1.47 nm² by 27.5 Å, with a dipole correction. Its k-mesh is 2×2 shifted for structures and 3×3 shifted for energies, which are extrapolated from a Gaussian smearing of 0.2 eV. Each energy had a search for lower electronic states. rev-vdW-DF2's also tested for a magnet, and the other methods have spin only where it found one. Wavenumbers are with the slab held still, so by the reduced mass the stretch of a bond to one of its atoms is too low, by up to about half where that atom is much the lighter. Reactants and products are each at their lowest found, and apart, from runs that aren't among those timed here. For a metal complex that any cycle doses, a whole silane, H2, O2, O3 and N2O, that is only among the forms in which it lands from the gas. Atoms count as bonded within 1.22 times the sum of their covalent radii plus 0.1 Å, and hollows of different stacking aren't told apart.", "search": "The learned potential PET-MAD began 36 scans and 80 guesses with the bonds half made, and refined the lowest. Another learned potential climbed from 32 copies of the lowest tops. DFT tried 1 of the lowest paths, and a lower one may exist. Moves between sites and conformers are taken to be faster than the step. One calculator jumped between all these structures, which is the likely cause of any warning on its trajectory's energy.", "known_errors": ["Against 15 barriers of small molecules on Ru, Rh, Ir and NiAl, derived from measurements (three are those of functionals that match molecular beams, one of them RPBE), the mean absolute error was 0.41 eV (46% of the mean size) in rev-vdW-DF2, 0.50 (55%) in r²SCAN+rVV10, 0.35 (39%) in optB88-vdW and 0.16 (18%) in RPBE. On average rev-vdW-DF2 put the 7 from the gas 0.56 eV (77%) too low, the 5 splittings on the surface 0.29 eV (31%) too low and the 3 recombinations 0.28 eV (22%) too high. In rev-vdW-DF2, 29 differences between them of over 0.2 eV (0.87 on average) were 58% off, and 86% had the right sign. So rev-vdW-DF2 missed our pass mark (0.2 eV and 25%, with differences under 50% off and 85% right in sign). RPBE met it. Trends between faces are barely tested. No measured case had a halogen, a precursor or a large ligand, or was on Mo or a silicide.", "In all 26 whole reactions that were checked against tabulated enthalpies (of metal halides, carbonyls and RuO₄), all four methods put the way from the gaseous precursor to the film too far uphill, by a mean 1.6 to 1.9 eV a molecule (47% to 57% of the mean size). Their spread doesn't show this error, and how it's shared among the steps is unknown.", "A random 162 steps were searched again on PET-MAD alone, about three times as hard and from another seed. In rev-vdW-DF2 its top was over 0.1 eV lower (about 14% of a typical barrier) in 24, and that much higher in 11. Only 10 of the lower ones were converged saddles that lead to the products, and those were at most 0.5 eV lower.", "As a test of the program alone, VASP made r²SCAN+rVV10 single points on the same structures for 1099 steps of smaller fragments without spin. Its barriers differed from our DFT code's by a mean 0.004 eV (0.6% of their mean size), and by at most 0.03."], "outcome": "The top is a saddle that was converged on DFT's forces, with a negative curvature along its mode. DFT relaxations from its two sides gave the structures before and after it. Those could stop at 0.05 eV/Å, so either may be a shelf and no true minimum. It's the highest point of a path of several stages, not all of which DFT followed. The reactants are still whole on both sides of this saddle, so it only changes how they're bound. ", "top_above_the_reactants_eV": {"rev-vdW-DF2": 0.66, "r²SCAN+rVV10": 0.81, "optB88-vdW": 0.72, "RPBE": 0.83, "range": "0.17 eV, 23% of their mean size (0.15 eV without RPBE)"}, "reaction_energy_eV": {"rev-vdW-DF2": -0.78, "r²SCAN+rVV10": -0.72, "optB88-vdW": -0.6, "RPBE": -0.51, "range": "0.27 eV, 41% of their mean size (0.18 eV without RPBE)", "signs": "agree"}, "rates": {"about": "By transition-state theory, at kT/h over the highest in free energy of the top and the two sides, with no tunnelling, diffusion or count of equivalent paths. Where two fragments meet, a constant is per site, and is to be multiplied by both coverages. The adsorbate's atoms vibrate harmonically on a rigid slab, with imaginary modes and those under 50 cm⁻¹ raised to that, which understates the entropy of what is loosely bound.", "°C": [200, 300, 400], "forward": {"rev-vdW-DF2_zero_point_change_to_the_top_eV": -0.02, "rev-vdW-DF2_prefactor_over_the_top_at_300_°C_per_s": "5.2e+12", "log10_rate_constant_per_s": {"rev-vdW-DF2": [5.8, 7.0, 7.9], "r²SCAN+rVV10": [4.2, 5.7, 6.8], "optB88-vdW": [5.2, 6.6, 7.5], "RPBE": [4.0, 5.5, 6.6], "range": [1.8, 1.5, 1.3], "range_without_RPBE": [1.6, 1.3, 1.1]}}, "backward": {"rev-vdW-DF2_zero_point_change_to_the_top_eV": 0.01, "rev-vdW-DF2_prefactor_over_the_top_at_300_°C_per_s": "4.9e+12", "log10_rate_constant_per_s": {"rev-vdW-DF2": [-2.7, 0.0, 1.9], "r²SCAN+rVV10": [-3.7, -0.8, 1.2], "optB88-vdW": [-1.4, 1.0, 2.8], "RPBE": [-1.7, 0.8, 2.5], "range": [2.3, 1.8, 1.6], "range_without_RPBE": [2.3, 1.8, 1.6]}}}, "in_rev-vdW-DF2": {"apart": {"AlFI3*": "F to 1 Al; I to 1 Al", "AlI3*": "Al to 4 Al and 1 Zr; I to 1 Al (×3)", "F*": "F to 2 Al"}, "along_the_path": {"before": {"eV_against_the_top_on_the_structures_mesh": -0.39, "parting_Al1–F2_Å": 1.66, "bonded": "I to 1 Al (×3)"}, "top": {"eV_against_the_top_on_the_structures_mesh": 0.0, "parting_Al1–F2_Å": 1.68, "bonded": "I to 1 Al (×3)"}, "after": {"eV_against_the_top_on_the_structures_mesh": -0.39, "parting_Al1–F2_Å": 1.67, "bonded": "Al to 1 Al; I to 1 Al (×3)"}}, "at_the_top": {"bonds_to_the_slab_Å": {"I3–Al(s)": [2.81], "I4–Al(s)": [2.81], "I5–Al(s)": [2.82]}, "own_bonds_Å": {"Al1–F2": 1.68, "Al1–I3": 2.69, "Al1–I4": 2.7, "Al1–I5": 2.66}, "bader_charge_e": -0.97, "bader_charges_e": {"Al1": 2.0, "F2": -0.88, "I3": -0.69, "I4": -0.69, "I5": -0.7}, "work_function_eV": {"clean": 4.21, "with_it": 4.84}, "largest_move_of_a_slab_atom_Å": 0.12, "wavenumbers_cm-1": "81i 19 20 23 39 49 69 70 89 123 138 164 259 273 757", "structure_Å": "Al1 0.00 0.00 2.85; F2 0.12 -0.15 4.52; I3 2.46 1.06 2.60; I4 -1.10 -2.45 2.58; I5 -1.76 2.00 2.77; Al(s) 2.62 1.29 -0.19; Al(s) -1.37 -2.76 -0.20; Al(s) -2.43 2.23 0.04"}}, "run_times": ["a search for a fragment's poses with the learned potential PET-MAD (89 atoms): 686 s on 16 vCPUs (Intel Xeon).", "a search for a step's saddles with the learned potential PET-MAD (89 atoms): 3,034 s on 16 vCPUs (AMD EPYC).", "rev-vdW-DF2 search for a saddle and its ends in our DFT code, with the learned potential PET-MAD choosing the steps (89 atoms): 3,989 s on 16 vCPUs (AMD EPYC).", "rev-vdW-DF2 relaxation of a slab in our DFT code (84 atoms): 34 s on 16 vCPUs (Intel Xeon).", "rev-vdW-DF2 single point on a slab in our DFT code, with a search for lower electronic states, 3 runs (84 to 89 atoms): 20 to 343 s each on 16 vCPUs (AMD EPYC).", "r²SCAN+rVV10 single point on a slab in our DFT code, with a search for lower electronic states, 2 runs (84 to 89 atoms): 112 to 114 s each on 16 vCPUs (AMD EPYC).", "optB88-vdW single point on a slab in our DFT code, with a search for lower electronic states, 2 runs (84 to 89 atoms): 71 to 111 s each on 16 vCPUs (AMD EPYC, Intel Xeon).", "RPBE single point on a slab in our DFT code, with a search for lower electronic states, 2 runs (84 to 89 atoms): 30 to 72 s each on 16 vCPUs (AMD EPYC, Intel Xeon).", "searches for saddles and their ends with a learned potential, and not DFT (89 atoms): 12 s on one shared H100.", "rev-vdW-DF2 force constants of an adsorbate by finite differences in our DFT code (89 atoms): 356 s on 16 vCPUs (AMD EPYC)."]}